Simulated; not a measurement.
{"material": "amorphous SiO₂/largely crystalline HfO₂ with an oxide layer of 50% Be and 50% Cs", "family": "dipole layers between amorphous silica and largely crystalline hafnia", "design": {"dopant": "Cs", "codopant": "Be", "share": 50}, "added_cations_1e14_per_cm2": {"Be": 3.63, "Cs": 3.63}, "method": "Learned potentials made this structure. NEP89 quenched the two films, and PET-MAD relaxed them, and then, with every mass set to 25 u, melted the middle of the stack at 5000 K, held it at 3200 K for 4.5 ps, cooled it to 1400 K in 9 ps and then to 100 K, and relaxed it. r²SCAN at 500 eV (PAW, Γ point, dipole correction) then relaxed it for up to 12 steps, towards 0.12 eV/Å. Atoms tagged 0 stayed where the potentials put them, and those tagged 2 moved as one body. The undoped stacks' and crystalline oxides' values were calculated beforehand in the DFT code, with the same PAW files. A threshold shift is the vacuum step of a blank, which is the same stack with a layer of HfO₂, less this stack's.", "check_against_measurements": "This method missed its check: for six elements, differences between mean shifts were 0.32 V off, where 0.25 was allowed and predicting no change gives 0.44. That supports a large change's direction, and not its size. The other quantities are unchecked. No measured shift was compared for Be. No measured shift was compared for Cs.", "limits": "There is no silicon channel, gate metal or fixed charge, and the layer was put at the interface by hand. The potentials have no explicit long-range electrostatics. PET-MAD's energies favour large dipoles more than r²SCAN's do, so it probably exaggerates differences between layers. The slab's free faces can set its gap. The melt's height is fixed by an assumed volume for each oxide, which the added thickness mostly repeats.", "note": "This is one small glass. Its step scatters from glass to glass by 0.6 to 1.2 V, depending on the layer, so only the mean of many is a prediction. A state's shares are as the DFT code divides it among the atoms, and another division would give other shares.", "zero_of_the_shifts": "The blank only adds HfO₂ to HfO₂, which should shift nothing, yet its vacuum step lies 0.26 ± 0.05 V from that of the stack with no layer, for an unknown cause. So the zero of these shifts is unsure by about that much, and those from the blank were mostly more negative than the measured ones.", "threshold_shift_of_all_cells_V": {"mean": -1.373, "standard_error": 0.101, "cells": 124, "mean_from_the_stack_with_no_layer": -1.105}, "r2SCAN": {"vacuum_step_hafnia_less_silica_eV": -0.224, "slab_gap_eV": 3.693, "highest_filled_state_shares": {"O": 0.94, "Si": 0.02, "Hf": 0.0, "Be": 0.03, "Cs": 0.01}, "lowest_empty_state_shares": {"O": 0.59, "Si": 0.12, "Hf": 0.08, "Be": 0.01, "Cs": 0.2}, "threshold_shift_V": -1.127, "largest_force_left_eV_per_angstrom": 1.835, "dopants": {"Be": {"effective_coordination_number": 3.41, "oxygen_bond_angstrom": 1.616, "share_of_its_oxygens_on_Si": 0.1, "share_of_its_oxygens_on_Hf": 0.8}, "Cs": {"effective_coordination_number": 5.04, "oxygen_bond_angstrom": 3.112, "share_of_its_oxygens_on_Si": 0.39, "share_of_its_oxygens_on_Hf": 0.56}}, "Si_O_Si_bridges": 48, "oxygens_on_one_Si": 1, "O_O_bonds": 0}, "structure_from_the_learned_potentials": {"cell_angstrom": [10.5, 10.5, 29.0], "elements": "O O O O Si O O Si O Si O Si O O O O O Si Si O O Si Si Si O Si O O O Si O O O Si Si O O O Si O Si O O Si O Si O O Si O O O O O Si O O O O O O Si O Si Si O O O Si O O Si O O Hf O O O O O Hf O Hf Hf O O O Hf Hf O Hf Hf O O Hf Hf O O O O O O O O O Hf O O Hf Hf O O O O O O O Hf O O O Hf Hf Hf O Hf Hf O O O Hf O O O Hf O O O Hf O Hf O Hf O O Be O Be Cs O Cs Cs O Be O O Cs Be", "tags": "11101010110011101010101001111111010100000111000000000001100111001111000111221212221211212222211111112212122121221211212111211122221221122111212211111111111111", "positions_angstrom": [[2.403, 5.849, 11.569], [7.753, 8.378, 9.649], [9.862, 2.515, 12.083], [5.884, 2.443, 5.591], [0.721, 1.797, 11.573], [0.564, 1.267, 5.506], [7.238, 1.854, 12.0], [8.22, 1.629, 8.391], [8.707, 6.02, 9.54], [3.639, 5.36, 10.589], [4.979, 0.571, 7.356], [3.121, 4.092, 7.774], [6.496, 9.439, 11.725], [0.524, 9.438, 9.811], [0.949, 8.08, 12.033], [8.508, 2.124, 5.351], [9.121, 9.332, 11.674], [9.2, 8.319, 5.968], [1.46, 8.334, 9.071], [8.0, 7.351, 5.362], [5.789, 0.719, 10.105], [5.835, 0.018, 8.609], [7.746, 8.578, 11.244], [1.862, 1.843, 8.868], [3.276, 1.653, 5.722], [4.348, 7.835, 9.136], [8.556, 2.211, 9.836], [3.12, 4.958, 9.129], [10.22, 5.765, 11.72], [1.015, 6.628, 11.264], [8.067, 4.319, 11.504], [0.943, 6.905, 9.674], [7.012, 6.582, 7.639], [8.679, 5.771, 11.142], [3.934, 6.487, 6.26], [2.973, 8.565, 9.604], [9.583, 1.3, 7.588], [5.411, 6.386, 5.566], [4.66, 1.943, 6.54], [0.157, 7.94, 5.319], [6.974, 6.236, 6.038], [0.778, 0.248, 12.11], [3.197, 1.929, 9.81], [8.394, 2.713, 11.346], [1.915, 0.639, 7.776], [9.534, 1.0, 5.984], [1.792, 3.168, 7.906], [2.84, 7.321, 5.401], [8.152, 7.243, 8.599], [7.395, 0.229, 8.203], [2.162, 9.77, 5.515], [4.149, 7.168, 7.702], [7.429, 4.682, 5.719], [3.195, 5.057, 6.486], [1.643, 8.293, 5.898], [4.527, 1.424, 12.115], [4.628, 6.658, 10.295], [9.048, 9.944, 5.717], [7.467, 2.858, 7.633], [7.844, 7.016, 11.846], [4.178, 3.986, 11.292], [6.055, 0.659, 11.941], [4.41, 3.12, 7.63], [1.981, 0.748, 6.131], [3.583, 2.434, 11.313], [0.676, 1.788, 9.954], [5.436, 8.963, 8.851], [2.098, 2.507, 12.1], [7.337, 3.072, 6.025], [9.196, 7.953, 7.571], [1.437, 8.235, 7.495], [0.202, 9.406, 11.408], [7.354, 3.329, 20.135], [7.354, 0.664, 19.322], [2.193, 0.485, 23.253], [0.44, 6.884, 23.678], [4.591, 1.648, 16.484], [2.196, 9.732, 21.669], [0.497, 3.314, 19.94], [5.694, 9.739, 21.666], [9.192, 0.486, 23.251], [5.693, 7.212, 21.866], [9.15, 9.924, 19.485], [5.693, 0.489, 23.25], [7.353, 8.589, 20.0], [8.663, 10.36, 14.963], [5.693, 1.962, 21.86], [7.184, 7.3, 18.228], [7.444, 8.326, 22.149], [7.444, 4.443, 23.622], [5.693, 5.738, 23.254], [0.445, 3.071, 22.151], [3.944, 4.442, 23.626], [9.702, 5.612, 17.767], [2.115, 9.934, 19.494], [2.157, 4.669, 19.535], [7.336, 1.639, 15.935], [3.959, 5.801, 19.904], [6.062, 2.914, 18.085], [0.473, 8.589, 19.937], [0.443, 4.441, 23.623], [9.194, 7.207, 21.857], [2.303, 8.521, 18.094], [7.446, 6.886, 23.676], [7.504, 5.744, 19.491], [7.444, 3.076, 22.149], [2.193, 7.204, 21.863], [2.069, 3.323, 17.905], [3.942, 8.324, 22.153], [9.285, 4.595, 19.474], [7.444, 9.693, 23.624], [0.442, 9.691, 23.62], [0.29, 7.886, 16.231], [2.193, 1.954, 21.862], [7.64, 7.604, 16.279], [5.569, 8.609, 18.076], [3.941, 6.884, 23.681], [5.732, 4.544, 19.486], [9.194, 1.957, 21.862], [5.534, 6.004, 17.904], [3.956, 3.305, 19.865], [0.527, 7.168, 18.232], [3.943, 3.075, 22.151], [3.907, 7.231, 18.531], [0.292, 0.592, 19.644], [5.732, 9.938, 19.622], [2.193, 5.735, 23.255], [5.693, 4.49, 21.668], [3.942, 1.634, 23.677], [3.944, 9.693, 23.626], [0.337, 2.012, 18.078], [7.442, 1.636, 23.675], [9.191, 9.735, 21.666], [2.087, 0.783, 17.903], [3.693, 2.046, 18.16], [9.194, 4.484, 21.665], [0.443, 1.632, 23.681], [9.108, 8.239, 18.287], [9.152, 8.907, 16.266], [10.278, 2.061, 16.157], [9.193, 5.737, 23.249], [4.063, 0.551, 19.474], [0.444, 8.321, 22.148], [2.195, 4.483, 21.67], [2.3, 6.029, 17.923], [6.057, 2.046, 16.705], [8.944, 2.852, 18.384], [7.279, 0.654, 14.659], [2.28, 0.133, 14.98], [6.198, 0.39, 13.63], [1.581, 4.651, 15.194], [5.656, 8.143, 14.29], [3.936, 8.577, 20.079], [7.493, 2.302, 18.934], [0.526, 5.854, 19.864], [9.339, 0.116, 17.483], [8.216, 4.427, 15.528], [8.951, 1.14, 16.158]]}, "structure_after_r2SCAN": {"cell_angstrom": [10.5, 10.5, 29.0], "elements": "O O O O Si O O Si O Si O Si O O O O O Si Si O O Si Si Si O Si O O O Si O O O Si Si O O O Si O Si O O Si O Si O O Si O O O O O Si O O O O O O Si O Si Si O O O Si O O Si O O Hf O O O O O Hf O Hf Hf O O O Hf Hf O Hf Hf O O Hf Hf O O O O O O O O O Hf O O Hf Hf O O O O O O O Hf O O O Hf Hf Hf O Hf Hf O O O Hf O O O Hf O O O Hf O Hf O Hf O O Be O Be Cs O Cs Cs O Be O O Cs Be", "tags": "11101010110011101010101001111111010100000111000000000001100111001111000111221212221211212222211111112212122121221211212111211122221221122111212211111111111111", "positions_angstrom": [[2.4, 5.887, 11.559], [7.77, 8.375, 9.641], [9.83, 2.515, 12.062], [5.884, 2.443, 5.591], [0.684, 1.803, 11.544], [0.564, 1.267, 5.506], [7.214, 1.777, 12.027], [8.22, 1.629, 8.391], [8.703, 6.001, 9.517], [3.628, 5.392, 10.573], [4.979, 0.571, 7.356], [3.121, 4.092, 7.774], [6.478, 9.418, 11.641], [0.507, 9.436, 9.799], [0.95, 8.086, 12.019], [8.508, 2.124, 5.351], [9.113, 9.283, 11.684], [9.2, 8.319, 5.968], [1.452, 8.336, 9.07], [8.0, 7.351, 5.362], [5.75, 0.725, 10.084], [5.835, 0.018, 8.609], [7.734, 8.548, 11.24], [1.862, 1.843, 8.868], [3.276, 1.653, 5.722], [4.346, 7.846, 9.13], [8.516, 2.179, 9.848], [3.11, 4.977, 9.117], [10.2, 5.756, 11.695], [0.992, 6.635, 11.254], [8.028, 4.29, 11.481], [0.932, 6.905, 9.662], [7.012, 6.582, 7.639], [8.654, 5.742, 11.117], [3.934, 6.487, 6.26], [2.968, 8.569, 9.603], [9.583, 1.3, 7.588], [5.411, 6.386, 5.566], [4.66, 1.943, 6.54], [0.157, 7.94, 5.319], [6.974, 6.236, 6.038], [0.749, 0.256, 12.074], [3.188, 1.969, 9.788], [8.345, 2.674, 11.36], [1.915, 0.639, 7.776], [9.534, 1.0, 5.984], [1.792, 3.168, 7.906], [2.84, 7.321, 5.401], [8.152, 7.243, 8.599], [7.395, 0.229, 8.203], [2.162, 9.77, 5.515], [4.149, 7.168, 7.702], [7.429, 4.682, 5.719], [3.195, 5.057, 6.486], [1.643, 8.293, 5.898], [4.481, 1.471, 12.036], [4.631, 6.674, 10.288], [9.048, 9.944, 5.717], [7.467, 2.858, 7.633], [7.809, 6.976, 11.817], [4.16, 4.027, 11.28], [5.961, 0.621, 11.859], [4.41, 3.12, 7.63], [1.981, 0.748, 6.131], [3.539, 2.488, 11.292], [0.655, 1.783, 9.926], [5.439, 8.963, 8.836], [2.043, 2.556, 12.053], [7.337, 3.072, 6.025], [9.196, 7.953, 7.571], [1.437, 8.235, 7.495], [0.182, 9.4, 11.396], [7.009, 3.418, 19.677], [7.002, 0.788, 18.819], [1.836, 0.584, 22.785], [0.083, 6.983, 23.209], [4.225, 1.902, 15.97], [1.839, 9.831, 21.201], [0.124, 3.435, 19.463], [5.336, 9.838, 21.198], [8.835, 0.586, 22.783], [5.336, 7.312, 21.398], [8.79, 10.183, 19.058], [5.336, 0.588, 22.782], [7.047, 8.684, 19.547], [8.489, 10.686, 14.559], [5.336, 2.062, 21.392], [7.051, 7.307, 17.8], [7.087, 8.425, 21.681], [7.086, 4.543, 23.154], [5.336, 5.838, 22.786], [0.087, 3.171, 21.683], [3.587, 4.542, 23.158], [8.741, 6.162, 17.52], [1.806, 10.057, 19.029], [1.799, 4.787, 19.053], [7.036, 1.861, 15.559], [3.603, 5.902, 19.399], [5.699, 3.037, 17.65], [0.171, 8.683, 19.461], [0.086, 4.541, 23.154], [8.836, 7.306, 21.388], [2.014, 8.681, 17.599], [7.089, 6.985, 23.208], [7.023, 5.884, 19.307], [7.087, 3.175, 21.68], [1.836, 7.304, 21.395], [1.755, 3.467, 17.446], [3.585, 8.423, 21.685], [8.816, 4.738, 19.079], [7.086, 9.793, 23.156], [0.084, 9.79, 23.152], [-0.058, 8.042, 15.808], [1.836, 2.054, 21.394], [7.36, 7.856, 15.795], [5.319, 8.637, 17.608], [3.584, 6.984, 23.213], [5.363, 4.671, 19.041], [8.837, 2.057, 21.394], [5.265, 6.079, 17.432], [3.584, 3.402, 19.425], [0.136, 7.369, 17.813], [3.585, 3.174, 21.683], [3.61, 7.336, 18.041], [-0.008, 0.719, 19.257], [5.419, 9.966, 19.13], [1.836, 5.834, 22.787], [5.335, 4.59, 21.2], [3.585, 1.734, 23.209], [3.587, 9.792, 23.158], [-0.01, 2.152, 17.654], [7.085, 1.735, 23.207], [8.834, 9.834, 21.198], [1.746, 0.939, 17.472], [3.372, 2.182, 17.709], [8.837, 4.584, 21.197], [0.086, 1.732, 23.212], [8.78, 8.614, 17.815], [8.853, 9.144, 15.83], [9.99, 2.398, 15.717], [8.836, 5.837, 22.781], [3.773, 0.624, 18.94], [0.087, 8.42, 21.68], [1.838, 4.583, 21.202], [1.898, 6.19, 17.46], [5.707, 2.254, 16.242], [8.577, 3.067, 17.908], [7.033, 0.788, 14.4], [2.182, -0.092, 14.817], [5.912, 0.274, 13.514], [1.515, 4.452, 14.696], [5.209, 8.043, 13.999], [3.615, 8.664, 19.596], [7.118, 2.443, 18.433], [0.112, 5.918, 19.283], [9.137, 0.44, 17.052], [8.029, 4.63, 15.044], [8.722, 1.403, 15.718]]}, "run_times": ["melt and quench of 2 cells with the learned potential PET-MAD, 64 runs (158 atoms): 2,095 to 4,221 s each on 4 vCPUs (AMD EPYC, Intel Xeon).", "r²SCAN relaxation, 125 runs (158 atoms): 93 to 1,151 s each on 16 vCPUs (AMD EPYC, Intel Xeon).", "HSE06 single point, 4 runs (158 atoms): 336 to 896 s each on 16 vCPUs (AMD EPYC, Intel Xeon)."]}